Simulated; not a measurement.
{"formula": "BaZnF4", "space_group": "Pnma", "property": "electronic permittivity and Born charges", "method": {"name": "HSE06 perturbation theory, with the ions held, on the structure from r²SCAN", "program": "dft", "known_error": "In our tests of HSE06 on 19 crystals without moments, the electronic permittivity was typically 2% from the measured one, and at worst 35% too low."}, "notes": ["The indices and the reflectance, at normal incidence, hold well below the gap and above the vibrations, and the polarisability is by Clausius and Mossotti's relation. A single permittivity is a mean over directions, and the single index and the reflectance follow from the mean electronic permittivity. The principal indices are listed lowest first, and the birefringence is their spread.", "Tensors have x along a and y in the plane of a and b, and a Born tensor is that of the atom at its site's listed position, with a row for each direction of the field. An element's sites are numbered in the structure's order.", "The structure's stability wasn't tested in HSE06.", "The remaining notes are on the crystal's structure and ground state.", "The gap of a halide in r²SCAN is typically 25 to 35% too narrow, by our tests."], "caution": "The crystal's structure or ground state is in some doubt; see the notes after the results.", "structure": {"cell": {"a": 5.762, "b": 4.24, "c": 14.495}, "sites": [["Ba", "4c", 0.2506, 0.25, 0.1029], ["Zn", "4c", 0.2178, 0.25, 0.8394], ["F", "4c", -0.0167, 0.25, 0.5732], ["F", "4c", 0.0071, 0.25, 0.9455], ["F", "4c", 0.2867, 0.25, 0.3306], ["F", "4c", 0.3947, 0.25, 0.7246]], "relaxed_in": "r²SCAN", "starting_structure": "a calculated one from the Alexandria database"}, "values": {"electronic_permittivity": 2.33, "refractive_index": 1.53, "principal_refractive_indices": [1.512, 1.528, 1.539], "birefringence": 0.027, "reflectance_below_the_gap": 0.043, "electronic_polarisability_Å3_per_formula_unit": 6.49, "electronic_permittivity_tensor": [[2.34, 0, 0], [0, 2.37, 0], [0, 0, 2.29]], "born_charges_e": [{"site": "Ba", "mean": 2.64, "tensor": [[2.63, 0, -0.02], [0, 2.83, 0], [0, 0, 2.46]]}, {"site": "Zn", "mean": 2.26, "tensor": [[2.3, 0, -0.05], [0, 2.26, 0], [-0.04, 0, 2.23]]}, {"site": "F1", "mean": -1.24, "tensor": [[-1.36, 0, 0.04], [0, -1.24, 0], [0.06, 0, -1.11]]}, {"site": "F2", "mean": -1.23, "tensor": [[-1.19, 0, -0.07], [0, -1.18, 0], [-0.06, 0, -1.32]]}, {"site": "F3", "mean": -1.23, "tensor": [[-1.12, 0, -0.07], [0, -1.67, 0], [-0.07, 0, -0.91]]}, {"site": "F4", "mean": -1.2, "tensor": [[-1.25, 0, 0.29], [0, -1.0, 0], [0.28, 0, -1.35]]}]}, "measured": ["Measured on BaZnF4 (Cmc21): refractive index 1.5144 (at 589 nm, middle principal value).", "Measured on BaZnF4 (Cmc21): refractive index 1.507 (at 1060 nm, middle principal value).", "Measured on BaZnF4 (Cmc21): refractive index 1.499 (at 1060 nm, least principal value)."], "ground_state": {"method": "r²SCAN", "program": "dft", "energy_above_hull_meV_per_atom": 8, "magnetic_order": "none"}, "notes_on_the_results": {"notes": ["The remaining notes are on the crystal's structure and ground state.", "The crystal's relaxation moved far from the starting structure.", "Another structure of this formula, a measured one (COD 2104455) in space group Cmc2_1, lies 6 meV per atom below the crystal."]}, "run_times": {"this_property": ["HSE06 single point (24 atoms, 8 k-points): 22 s on 16 vCPUs (Intel Xeon).", "HSE06 DFPT permittivity and Born charges with their ground state (24 atoms, 8 k-points, further k-points of its own for the field's response): 2.2 min on 16 vCPUs (Intel Xeon).", "Together these used 41 vCPU-minutes."]}}